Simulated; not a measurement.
{"series": "Films of Rh2As (space group Fm-3m) with diffuse faces", "what_changes": "the face and the current's direction", "about": "These values are gathered from the members' own records, and the series may have further members that aren't given here. A pair of members is compared in the methods that have both. The methods disagree on it if two put it in opposite orders, each by more than any stated margin, and it's otherwise too close to tell if one is within that margin. Signs are counted likewise. A percentage is null where the mean size is within the margin. Agreement between methods doesn't show that they're right.", "quantities": [{"quantity": "the resistivity at 10 nm and 295 K, in µΩ cm", "methods_and_checks": ["Plane-wave PAW DFT, on perfect crystals, each at its functional's own 0 K lattice. Each film or square line is a flawless single crystal at 295 K, with the bulk's bands, and with walls that are assumed to scatter every electron diffusely. Grain boundaries, liners, surface states and confinement are left out, so the narrowest widths only show that model's limit. It's solved in the relaxation-time approximation, in which each state takes the transport time of the nearest patch of the Fermi surface in the bulk's full Boltzmann solution for scattering by phonons. A mean is over 192 evenly spread orientations, as for long grains in series. This model passed its lab check on elemental metals' films. With diffuse faces the main method differed from 16 measured rises in resistivity of thin single-crystal films, of 6 elemental metals and nearly all from one laboratory, by 39% on average (12 too low), where our limit for passing is 50%, and gave about half of the one magnet's. It differed from 12 less certain values by a factor of 1.5 on average. An earlier study of this model missed a stricter limit on more films. Lines are unchecked. No compound has a firm check. The indices count a conventional cell whose a, b and c are 5.69, 5.69 and 5.69 Å."], "members": [{"member": "(001), with the current along [110]", "r²SCAN": 10.1, "PBEsol": 9.89, "RPBE": 11.0, "r²SCAN with spin–orbit coupling": 10.4}, {"member": "(001), with the current at right angles to [110]", "r²SCAN": 10.1, "PBEsol": 9.89, "RPBE": 11.0, "r²SCAN with spin–orbit coupling": 10.4}, {"member": "(110), with the current along [1-10]", "r²SCAN": 8.39, "PBEsol": 8.36, "RPBE": 9.03, "r²SCAN with spin–orbit coupling": 8.49}, {"member": "(110), with the current at right angles to [1-10]", "r²SCAN": 8.76, "PBEsol": 8.61, "RPBE": 9.52, "r²SCAN with spin–orbit coupling": 8.93}, {"member": "(111), with the current along [10-1]", "r²SCAN": 9.16, "PBEsol": 9.03, "RPBE": 9.92, "r²SCAN with spin–orbit coupling": 9.33}, {"member": "(111), with the current at right angles to [10-1]", "r²SCAN": 9.16, "PBEsol": 9.03, "RPBE": 9.92, "r²SCAN with spin–orbit coupling": 9.33}], "agreement": {"margin": 0.09, "all methods": {"on_each_member's_sign": {"agree": 6, "disagree": 0}, "on_each_pair's_order": {"agree": 13, "disagree": 0, "too_close_to_tell": 2}}, "PBEsol against r²SCAN": {"on_each_member's_sign": {"agree": 6, "disagree": 0}, "on_each_pair's_order": {"agree": 13, "disagree": 0, "too_close_to_tell": 2}, "mean_difference": -0.143, "mean_absolute_difference_as_percent_of_the_mean_size": 1.5, "mean_absolute_difference_in_changes_between_members_as_percent_of_their_mean_size": 9.2}, "RPBE against r²SCAN": {"on_each_member's_sign": {"agree": 6, "disagree": 0}, "on_each_pair's_order": {"agree": 13, "disagree": 0, "too_close_to_tell": 2}, "mean_difference": 0.787, "mean_absolute_difference_as_percent_of_the_mean_size": 8.5, "mean_absolute_difference_in_changes_between_members_as_percent_of_their_mean_size": 13.7}, "r²SCAN with spin–orbit coupling against r²SCAN": {"on_each_member's_sign": {"agree": 6, "disagree": 0}, "on_each_pair's_order": {"agree": 13, "disagree": 0, "too_close_to_tell": 2}, "mean_difference": 0.202, "mean_absolute_difference_as_percent_of_the_mean_size": 2.2, "mean_absolute_difference_in_changes_between_members_as_percent_of_their_mean_size": 11.1}}}]}